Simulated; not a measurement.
{"formula": "GdPt2Ge2", "space_group": "P4/nmm", "property": "magnetic ground state among collinear orders", "method": {"name": "r²SCAN", "program": "dft", "known_error": "On compounds whose moments are Gd's in our tests, it told rightly whether a magnet has a net moment or is an antiferromagnet in 74 of 88, and gave a net moment to 14 of the 68 antiferromagnets. Its competing phases and elements may have used one too. Put on one zero, their energies agreed within 0.13 meV per atom in nine of ten, but about one magnetic run in fifty ended in another state."}, "notes": ["The moments are spins alone, and a site's is that within a sphere whose radius is about 0.4 of its atom's shortest bond.", "The values with spin–orbit coupling rest on a further run, with no atom moved and the spins started along c. All the others leave it out.", "r²SCAN can choose the wrong magnetic order in a metal."], "caution": "Some of these results are doubtful; see the notes after them.", "structure": {"origin_choice": 2, "cell": {"a": 4.313, "c": 9.997}, "sites": [["Gd", "2c", 0.25, 0.25, 0.2513], ["Pt", "2a", 0.75, 0.25, 0], ["Pt", "2c", 0.25, 0.25, 0.625], ["Ge", "2b", 0.75, 0.25, 0.5], ["Ge", "2c", 0.25, 0.25, 0.8682]], "relaxed_in": "r²SCAN", "starting_structure": "a calculated one from the Open Quantum Materials Database"}, "values": {"magnetic_order": "antiferromagnetic", "kind_of_order_is_decided_in_this_method": true, "net_moment_μB_per_formula_unit": 0.0, "site_moments_μB": {"Gd": [7.1, -7.1]}, "with_spin_orbit": {"sizes_of_spin_moments_μB": {"Gd": 7.07}}, "without_it_on_the_same_k_points": {"sizes_of_spin_moments_μB": {"Gd": 7.1}}, "list_of_orders": [{"order": "the ground state's order (spins opposed in all of the Gd–Gd pairs at 4.32 Å, half at 5.81 Å and half at 5.87 Å)", "energy_meV_per_magnetic_atom": -0.5}, {"order": "parallel spins", "energy_meV_per_magnetic_atom": 0}, {"order": "spins opposed in half of the Gd–Gd pairs at 4.32 Å, half at 5.81 Å and half at 5.87 Å", "energy_meV_per_magnetic_atom": 0.5}, {"order": "spins opposed in none of the Gd–Gd pairs at 4.32 Å, all at 5.81 Å and all at 5.87 Å", "energy_meV_per_magnetic_atom": 0.6}]}, "ground_state": {"method": "r²SCAN", "program": "dft", "energy_above_hull_meV_per_atom": 15}, "notes_on_the_results": {"notes": ["By their coarse meshes of k-points, the list's energies can be several meV off.", "The crystal lies 15 meV per atom above another structure of this formula, one built by analogy with a form of LaPt₂Ge₂, in space group P2_1/c.", "Spins are opposed in all of the Gd–Gd pairs at 4.31 Å and in half at 5.83 Å. The spins form alternating (110) layers, 3.0 Å apart.", "This is the lowest state found from six collinear starts. The list's distances and energies, per Gd, are from rougher runs with fewer k-points, on the structure relaxed from parallel spins. With the two compared states relaxed and with the full k-points, this state lies 4.3 meV per Gd below parallel spins. The list leaves out further states, from +0.6 up.", "In its magnetic order, a distortion strains the crystal by up to 0.2%, which is averaged out in the structure that is given."]}}